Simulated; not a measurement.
{"formula": "MgCd4Te5", "space_group": "R3m", "property": "point defect", "of": {"defect": "Te on Cd's site", "site": ["Cd", "3a", 0, 0, 0.3991]}, "method": {"name": "HSE06 supercell at one k-point, with the atoms held where r²SCAN+rVV10 left them after a search in PBEsol, and corrected for its size", "program": "VASP 6.6.1, with our DFT code for the band gap and the permittivities, and pydefect 0.10.1 for the correction", "known_error": "This sort of defect wasn't checked systematically, but donors' levels deeper than 0.1 eV were 0.3 eV from measured ones on average, and anion vacancies' 0.5 eV."}, "notes": ["Charges from +4 to −2 were calculated, in a supercell of 70 atoms whose images lie 12.2 Å apart. There, at one mean-value k-point, away from Γ, VASP relaxed 32 defect structures with PBEsol, and then, with r²SCAN+rVV10, the best at each charge that the defect held. A relaxation stops, often at its first step in the second functional, once it is predicted to gain under 4 meV more in the first or 8 meV in the second, and that gain is counted. One that runs out of steps may have up to 50 meV left. The size correction (after Kumagai and Oba) uses a static permittivity of 9.6 to 9.8 by axis. Of three sites it is on the one that is lowest at a charge of +4, by 0.04 and 0.31 eV in PBEsol. Its other charges were started only there, and on another site its levels may differ. Of the four sites that Cd has, only three were calculated.", "Only the nearest neighbours are listed, so longer bonds may be left out.", "The remaining notes are on the crystal's structure and ground state.", "The gap in r²SCAN+rVV10 is typically 20 to 30% too narrow, by our tests.", "With spin–orbit coupling a gap in r²SCAN+rVV10 is usually too narrow, so it needn't be nearer the real one than the gap without."], "caution": "Some of these results are doubtful; see the notes after them.", "values": {"host_band_gap_eV": 1.78, "stable_charges": [2, 1, 0, -2], "transition_levels": [{"charges": "+2/+1", "above_valence_band_eV": 0.18, "below_conduction_band_eV": 1.6}, {"charges": "+1/0", "above_valence_band_eV": 0.42, "below_conduction_band_eV": 1.36}, {"charges": "0/-2", "above_valence_band_eV": 1.33, "below_conduction_band_eV": 0.45}]}, "structure": {"cell": {"a": 4.601, "c": 56.287}, "sites": [["Mg", "3a", 0, 0, 0], ["Cd", "3a", 0, 0, 0.1998], ["Cd", "3a", 0, 0, 0.3991], ["Cd", "3a", 0, 0, 0.6001], ["Cd", "3a", 0, 0, 0.7995], ["Te", "3a", 0, 0, 0.1496], ["Te", "3a", 0, 0, 0.3488], ["Te", "3a", 0, 0, 0.5499], ["Te", "3a", 0, 0, 0.7493], ["Te", "3a", 0, 0, 0.9504]], "relaxed_in": "r²SCAN+rVV10", "starting_structure": "a calculated one from the Alexandria database"}, "ground_state": {"method": "r²SCAN+rVV10", "program": "our DFT code", "energy_above_hull_meV_per_atom": 1, "magnetic_order": "none"}, "notes_on_the_results": {"notes": ["VASP then ran HSE06 on five of the defect's structures and on the perfect cell, with the atoms held. Those are the states that were stable in r²SCAN or might become so, and the hybrid hasn't tested any other charge. The valence-band top is the perfect cell's highest level, moved by r²SCAN's step from its k-point to the true top, and the gap of 1.8 eV is HSE06's by our DFT code. These values leave out spin–orbit coupling, which narrows the ground state's gap by 0.26 eV.", "As the Fermi level rises through the gap, the defect's charge goes from +2 to +1, then 0, then −2. (+2/+1) lies 0.18 eV above the valence-band top and 1.60 eV below the conduction-band bottom. (+1/0) lies 0.42 eV above the valence-band top and 1.36 eV below the conduction-band bottom. (0/−2) lies 1.33 eV above the valence-band top and 0.45 eV below the conduction-band bottom. It takes more than one electron at once (negative U), and there the charge −1 lies 0.11 eV higher.", "Counting from the valence-band top, the study from r²SCAN+rVV10's energies, in the same gap, has (+2/+1) at 0.13 eV; (+1/0) at 0.44 eV; (0/−2) at 1.24 eV.", "At a charge of +2, it has 4 Te at 2.94 to 3.01 Å, where Cd had 4 Te at 2.82 Å. At a charge of +1, with one unpaired electron and 84% of the atoms' spin on two Te, it has 4 Te at 2.93 to 3.40 Å, where Cd had 4 Te at 2.82 Å, and lies 0.6 Å off the site. At a charge of 0, it has 3 Te at 2.92 to 2.99 Å, where Cd had 4 Te at 2.82 Å (of which 1 Te is now 3.72 Å away), and lies 1.1 Å off the site. At a charge of −2, it has 2 Te at 2.85 to 3.11 Å and 2 Mg at 2.87 Å, where Cd had 4 Te at 2.82 Å (of which 2 Te are now 3.85 Å away), and lies 1.8 Å off the site, and one Te atom has moved 1.3 Å away from the defect's site.", "That near the valence-band top, and at so high a charge, (+2/+1) may not lie in the gap at all, given the error of the correction for the cell's size."]}, "run_times": {"this_property": ["Our DFT code, r²SCAN single point, 2 runs (10 atoms): 10 s (25 k-points) and 19 s (128 k-points) on 4 vCPUs (AMD EPYC).", "Our DFT code, r²SCAN single point with band energies, 3 runs (10 atoms): from 15 s (25 k-points, bands at 7 k-points) to 30 s (64 k-points, bands at 4 k-points) on 4 vCPUs, summing to 71 s.", "Our DFT code, HSE06 single point (10 atoms, 49 k-points): 62 s on 16 vCPUs (AMD EPYC).", "Our DFT code, r²SCAN DFPT Γ-point phonons, permittivity and Born charges with their ground state (10 atoms, 100 k-points, further k-points of its own for the field's response): 2.1 min on 16 vCPUs (AMD EPYC).", "pydefect, finite-size charge corrections, 33 runs: 2 to 4 s each on 4 vCPUs, summing to 86 s.", "Its runs, timed or not, include those on the perfect crystal, and the semilocal search for the defect's structures."]}}